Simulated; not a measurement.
{"formula": "AcFeSbO6", "space_group": "P-31c", "property": "magnetic ground state among collinear orders", "method": {"name": "r²SCAN+U (U = 2.5 eV on Fe)", "program": "dft", "known_error": "On oxides and halides with a U in our tests, it told rightly whether a magnet has a net moment or is an antiferromagnet in 158 of 184, missed measured ordered moments by 0.3 μB on average, and gave an order to 10 of 11 that really have none."}, "notes": ["The moments are spins alone, and a site's is that within a sphere whose radius is about 0.4 of its atom's shortest bond.", "The values with spin–orbit coupling rest on a further run, with no atom moved and the spins started along c. All the others leave it out.", "In our tests on oxides, the gap in r²SCAN with a U missed measured ones by 0.5 eV on average, and was about as often too wide as too narrow."], "caution": "Some of these results are doubtful; see the notes after them.", "values": {"magnetic_order": "ferromagnetic", "kind_of_order_is_decided_in_this_method": true, "net_moment_μB_per_formula_unit": 4.0, "magnetisation_T": 0.37, "site_moments_μB": {"Fe": 3.4, "O": [0.1, 0.02, -0.02]}, "with_spin_orbit": {"sizes_of_spin_moments_μB": {"Fe": 3.4}, "net_spin_moment_μB_per_formula_unit": 4.0}, "without_it_on_the_same_k_points": {"sizes_of_spin_moments_μB": {"Fe": 3.4}, "net_spin_moment_μB_per_formula_unit": 4.0}, "list_of_orders_from_another_structure_or_filling": [{"order": "parallel spins", "energy_meV_per_magnetic_atom": 0}, {"order": "spins opposed in none of the Fe–Fe pairs at 5.15 Å and all at 6.12 Å", "energy_meV_per_magnetic_atom": 1.0}, {"order": "spins opposed in all of the Fe–Fe pairs at 5.15 Å and all at 6.12 Å", "energy_meV_per_magnetic_atom": 4.5}, {"order": "spins opposed in all of the Fe–Fe pairs at 5.15 Å and none at 6.12 Å", "energy_meV_per_magnetic_atom": 5.2}]}, "structure": {"cell": {"a": 5.207, "c": 10.797}, "sites": [["Fe", "2c", "1/3", "2/3", 0.25], ["Ac", "2b", 0, 0, 0], ["Sb", "2d", "2/3", "1/3", 0.25], ["O", "12i", 0.0044, 0.3826, 0.1474]], "relaxed_in": "r²SCAN+U (U = 2.5 eV on Fe)", "starting_structure": "a calculated one from the Alexandria database"}, "ground_state": {"method": "r²SCAN+U", "program": "dft", "energy_above_hull_meV_per_atom": 37}, "notes_on_the_results": {"notes": ["By their coarse meshes of k-points, the list's energies can be several meV off.", "The runs in the list of orders had another structure, spin state or filling of the orbitals than the ground state, so their energies don't measure the coupling of its spins.", "This is the lowest state found from 15 collinear starts. The list's distances and energies, per Fe, are from rougher runs with fewer k-points, on one structure close to the final one. With the two compared states relaxed and with the full k-points, the best other state lies 1.1 meV per Fe higher. The list leaves out further states, from +5.3 up.", "Parallel spins gain 92 meV per Fe on leaving the crystal's symmetry, under which the electrons share a degenerate level's orbitals equally. That comes from filling some of those orbitals rather than others, together with the distortion, and mostly from the filling if the atoms hardly move.", "A distortion to a lower symmetry strains the crystal by up to 2.7% and shifts atoms by up to 0.10 Å, which is averaged out in the structure that is given. Before that averaging, Fe has 6 O (2 at 1.88, 2 at 1.90 and 2 at 2.08 Å).", "The electrons with a U may settle in several states, and this is the lowest that a search found in this cell."]}}